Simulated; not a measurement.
{"formula": "Ta1.75Nb0.25O5", "space_group": "C2/c", "property": "random alloy", "of": {"alloy": "(Ta1-xNbx)2O5", "x": 0.125}, "method": {"name": "r²SCAN on a special quasirandom cell of 112 atoms, at 0 K and without the entropy of mixing; the gap is HSE06's without spin–orbit coupling, self-consistent on one k-point, plus what a dense mesh adds in the end members, and with degenerate band edges averaged", "program": "The DFT code, and icet 4.0 for the arrangement", "known_error": "In our tests on 35 oxides of early transition metals to which it gave over 4 eV, HSE06's gap was always wider than the measured one, mostly an edge of absorption, by 1.0 eV on average."}, "notes": ["A point with no name holds a band edge of an end member, and in the alloy may lie on a valley's slope.", "In our tests two codes' mixing energies differed by up to 1.3 meV per atom, which here would be 0.04 eV in the interaction parameter.", "The cell holds only 4 Nb atoms, so it is a rough stand-in for a random alloy, above all for the bowing.", "The distances are means over each shared site's 6 nearest atoms.", "The formation energy is relative to bcc Nb, bcc Ta and O₂ molecules.", "Our list of phases has no other structure of this formula, so none was compared.", "Coordinates of k are in the reciprocal axes of the conventional cell."], "values": {"band_gap_eV": 4.52, "band_gap_with_spin_orbit_eV": 4.5, "gap_type": "indirect", "valence_top_at": "Γ", "conduction_bottom_at": "near k = (0.17, 0.44, −0.08)", "least_direct_gap_eV": 4.85, "gaps_to_the_conduction_edge_at_other_points_eV": {"near k = (0, 0.56, 0)": 4.64, "zone-boundary point k = (0.5, 0.5, 0)": 4.65, "near k = (0.78, 0.01, −0.27)": 4.66, "zone-boundary point k = (1, 0, 0)": 4.81}, "bowing_at_this_x_eV": 1.33, "bowing_with_spin_orbit_eV": 1.22, "end_members_gaps_in_this_structure_eV": {"Ta2O5": 4.73, "Nb2O5": 4.1}, "mixing_energy_meV_per_atom": 0.4, "interaction_parameter_eV_per_shared_site": 0.013, "formation_energy_eV_per_atom": -3.065, "density_g_per_cm3": 8.31, "volume_Å3_per_atom": 11.99, "volume_above_vegards_law_percent": 0.0, "mean_nearest_neighbour_distances_Å": {"Ta–O": 2.0, "Nb–O": 2.01}}, "structure": {"cell": {"a": 12.818, "b": 4.87, "c": 5.538, "beta": 103.89}, "sites": [[{"Ta": 0.875, "Nb": 0.125}, "8f", 0.1403, 0.2458, 0.2639], ["O", "4e", 0, 0.1035, 0.25], ["O", "8f", 0.1102, 0.4455, 0.975], ["O", "8f", 0.205, 0.0705, 0.6277]], "relaxed_in": "r²SCAN", "starting_structure": "one between the relaxed Ta2O5 and Nb2O5, both begun in the structure of Ta2O5, which is a calculated one from the Open Quantum Materials Database"}, "ground_state": {"method": "r²SCAN", "program": "dft", "energy_above_hull_meV_per_atom": 3}, "notes_on_the_results": {"notes": ["The gap with spin–orbit coupling is HSE06's, less the 0.02 eV that the coupling takes from r²SCAN's gap in this cell.", "The bowing is of the gap from Γ to near k = (0.17, 0.44, −0.08), which is 4.73 eV in Ta2O5 and 4.22 in Nb2O5.", "The structure is the supercell's average, in Ta2O5's symmetry, and the atoms lie up to 0.05 Å from its sites. A learned potential took the relaxation's first steps, and DFT finished it."]}, "run_times": {"this_property": ["r²SCAN single point, 7 runs (14 atoms): from 5 s (48 k-points) to 28 s (60 k-points, spin-polarised) on 4 vCPUs (Intel Xeon), summing to 1.8 min.", "r²SCAN relaxation, 3 runs: from 11 s (14 atoms, 60 k-points, 8 steps) to 12 min (112 atoms, 2×2×2 k-mesh, 8 steps) on 16 vCPUs, summing to 13 min.", "r²SCAN single point with band energies, 3 runs: from 6 s (14 atoms, 60 k-points, bands at 134 k-points) to 2.4 min (112 atoms, 1 k-point, bands at 8 k-points) on 16 vCPUs, summing to 2.7 min.", "r²SCAN single point with band energies, 6 runs (14 atoms): from 5 s (8 k-points, bands at 6 k-points) to 11 s (60 k-points, bands at 27 k-points) on 4 vCPUs (Intel Xeon), summing to 49 s.", "r²SCAN+SOC single point with band energies, 2 runs: 28 s (14 atoms, 48 k-points, bands at 12 k-points) and 12 min (112 atoms, 1 k-point, bands at 2 k-points) on 16 vCPUs.", "r²SCAN+SOC single point with band energies, 2 runs (14 atoms, 8 k-points, bands at 6 k-points): 36 to 42 s each on 4 vCPUs (Intel Xeon).", "The learned potential PET-MAD, first guess at the structure, which DFT may not use (14 atoms): 10 s on 4 vCPUs (Intel Xeon).", "The learned potential PET-MAD, relaxations of the shaken end members, with the choice of their supercell (112 atoms): 32 s on 4 vCPUs (Intel Xeon).", "HSE06 single point with band energies, 4 runs (14 atoms, bands at 6 k-points): from 36 s (36 k-points) to 58 s (8 k-points) on 16 vCPUs (AMD EPYC), summing to 3.1 min.", "icet and the learned potential PET-MAD, search for a special quasirandom structure, and its relaxation to start DFT from (112 atoms): 33 s on 4 vCPUs (Intel Xeon).", "HSE06 single point with unfolded bands (112 atoms, 1 k-point, bands at 6 k-points): 25 min on 16 vCPUs (AMD EPYC).", "Together these used 15 vCPU-hours.", "Of these, the runs added for a random alloy's supercell used 15 vCPU-hours.", "Its runs, timed or not, include those on its pure end members."]}}